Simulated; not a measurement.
{"formula": "CrHPO3·2H2O", "space_group": "P2_12_12_1", "property": "magnetic ground state among collinear orders", "method": {"name": "r²SCAN+U (U = 1 eV on Cr)", "program": "dft", "known_error": "On oxides and halides with a U in our tests, it told rightly whether a magnet has a net moment or is an antiferromagnet in 158 of 184, missed measured ordered moments by 0.3 μB on average, and gave an order to 10 of 11 that really have none. Its competing phases and elements may have used one too. Put on one zero, their energies agreed within 0.13 meV per atom in nine of ten, but about one magnetic run in fifty ended in another state."}, "notes": ["The moments are spins alone, and a site's is that within a sphere whose radius is about 0.4 of its atom's shortest bond.", "In our tests on oxides, the gap in r²SCAN with a U missed measured ones by 0.5 eV on average, and was about as often too wide as too narrow."], "caution": "Some of these results are doubtful; see the notes after them.", "structure": {"cell": {"a": 6.755, "b": 7.501, "c": 9.19}, "sites": [["Cr", "4a", 0.2272, 0.034, 0.0934], ["H", "4a", 0.0229, 0.448, 0.1561], ["H", "4a", 0.0709, 0.6455, 0.1784], ["H", "4a", 0.1209, 0.3207, 0.9375], ["H", "4a", 0.1309, 0.6944, 0.8883], ["H", "4a", 0.1926, 0.6228, 0.5341], ["P", "4a", 0.016, 0.3173, 0.6489], ["O", "4a", 0.0048, 0.4699, 0.5382], ["O", "4a", 0.0245, 0.8816, 0.6955], ["O", "4a", 0.0356, 0.0578, 0.3081], ["O", "4a", 0.191, 0.2967, 0.0308], ["O", "4a", 0.217, 0.2237, 0.644]], "relaxed_in": "r²SCAN+U (U = 1 eV on Cr)", "starting_structure": "a calculated one from the Materials Project"}, "values": {"magnetic_order": "antiferromagnetic", "kind_of_order_is_decided_in_this_method": true, "net_moment_μB_per_formula_unit": 0.0, "site_moments_μB": {"Cr": [3.11, -3.11]}, "list_of_orders": [{"order": "the ground state's order (spins opposed in all of the Cr–Cr pairs at 4.63 Å, all at 4.99 Å and none at 5.64 Å)", "energy_meV_per_magnetic_atom": -1.8}, {"order": "spins opposed in all of the Cr–Cr pairs at 4.63 Å, half at 4.99 Å and half at 5.64 Å", "energy_meV_per_magnetic_atom": -1.6}, {"order": "spins opposed in all of the Cr–Cr pairs at 4.63 Å, none at 4.99 Å and all at 5.64 Å", "energy_meV_per_magnetic_atom": -1.4}, {"order": "spins opposed in half of the Cr–Cr pairs at 4.63 Å, half at 4.99 Å and all at 5.64 Å", "energy_meV_per_magnetic_atom": -0.9}, {"order": "parallel spins", "energy_meV_per_magnetic_atom": 0}]}, "ground_state": {"method": "r²SCAN+U", "program": "dft", "energy_above_hull_meV_per_atom": 49}, "notes_on_the_results": {"notes": ["By their coarse meshes of k-points, the list's energies can be several meV off.", "Spins are opposed in all of the Cr–Cr pairs at 4.63 Å and in all at 4.99 Å. The spins form (001) layers 1.7 to 2.9 Å apart, two up and two down.", "This is the lowest state found from 12 collinear starts. The list's distances and energies, per Cr, are from rougher runs with fewer k-points, on the structure relaxed from parallel spins. With the full k-points, and relaxed only where that promised a gain, this state lies 1.8 meV per Cr below parallel spins. Relaxing this order promised next to no gain, so its structure is the one to which the parallel start relaxed. The list leaves out further states, from −0.8 up.", "The electrons with a U may settle in several states, and this is the lowest that a search found in this cell."]}}